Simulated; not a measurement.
{"series": "ZnCl2* → ZnCl* + Cl* on Rh(111)", "what_changes": "the layer that covers the face", "about": "These values are gathered from the members' own records, and the series may have further members that aren't given here. A pair of members is compared in the methods that have both. The methods disagree on it if two put it in opposite orders, each by more than any stated margin, and it's otherwise too close to tell if one is within that margin. Signs are counted likewise. A percentage is null where the mean size is within the margin. Agreement between methods doesn't show that they're right.", "quantities": [{"quantity": "the top above the free molecule, in eV", "methods_and_checks": ["Plane-wave PAW DFT. rev-vdW-DF2 made the structures and vibrations, from starts that learned potentials proposed, and r²SCAN+rVV10, optB88-vdW and RPBE are single points on those structures. optB88-vdW is close kin to rev-vdW-DF2, so their agreement shows little. RPBE has no dispersion, so it binds large fragments too weakly, to the slab and to each other. A star marks what is adsorbed. Energies are electronic, with no zero-point energy unless they say so. PET-MAD ran with D3 dispersion. A covered cell keeps its whole layer, and no barrier to getting through that is counted. Against 15 barriers of small molecules on Ru, Rh, Ir and NiAl, derived from measurements (three are those of functionals that match molecular beams, one of them RPBE), the mean absolute error was 0.41 eV (46% of the mean size) in rev-vdW-DF2, 0.50 (55%) in r²SCAN+rVV10, 0.35 (39%) in optB88-vdW and 0.16 (18%) in RPBE. On average rev-vdW-DF2 put the 7 from the gas 0.56 eV (77%) too low, the 5 splittings on the surface 0.29 eV (31%) too low and the 3 recombinations 0.28 eV (22%) too high. In rev-vdW-DF2, 29 differences between them of over 0.2 eV (0.87 on average) were 58% off, and 86% had the right sign. So rev-vdW-DF2 missed our pass mark (0.2 eV and 25%, with differences under 50% off and 85% right in sign). RPBE met it. Trends between faces are barely tested. No measured case had a halogen, a precursor or a large ligand, or was on Mo or a silicide. That check is of clean faces. Among spectators only two values were checked, water's binding among O on Ru and CO's barrier to burning among O on Rh (with 0.44 of a layer, against the measured 0.5), and the mean absolute error was 0.18 eV (20% of the mean size) in rev-vdW-DF2, 0.33 (37%) in r²SCAN+rVV10, 0.18 (21%) in optB88-vdW and 0.27 (30%) in RPBE. These are too few for a pass."], "members": [{"member": "none", "rev-vdW-DF2": -1.74, "r²SCAN+rVV10": -2.11, "optB88-vdW": -1.76, "RPBE": -0.48}, {"member": "Zn*, 12 in the cell, or 11.9 a nm²", "note": "Its own record lists doubts.", "rev-vdW-DF2": -2.88, "r²SCAN+rVV10": -3.39, "optB88-vdW": -2.94, "RPBE": -1.73}], "agreement": {"margin": 0.05, "all methods but RPBE": {"on_each_member's_sign": {"agree": 2, "disagree": 0}, "on_each_pair's_order": {"agree": 1, "disagree": 0}}, "all methods": {"on_each_member's_sign": {"agree": 2, "disagree": 0}, "on_each_pair's_order": {"agree": 1, "disagree": 0}}, "r²SCAN+rVV10 against rev-vdW-DF2": {"on_each_member's_sign": {"agree": 2, "disagree": 0}, "on_each_pair's_order": {"agree": 1, "disagree": 0}, "mean_difference": -0.44, "mean_absolute_difference_as_percent_of_the_mean_size": 19.0, "mean_absolute_difference_in_changes_between_members_as_percent_of_their_mean_size": 12.3}, "optB88-vdW against rev-vdW-DF2": {"on_each_member's_sign": {"agree": 2, "disagree": 0}, "on_each_pair's_order": {"agree": 1, "disagree": 0}, "mean_difference": -0.04, "mean_absolute_difference_as_percent_of_the_mean_size": 1.7, "mean_absolute_difference_in_changes_between_members_as_percent_of_their_mean_size": 3.5}, "RPBE against rev-vdW-DF2": {"on_each_member's_sign": {"agree": 2, "disagree": 0}, "on_each_pair's_order": {"agree": 1, "disagree": 0}, "mean_difference": 1.21, "mean_absolute_difference_as_percent_of_the_mean_size": 52.2, "mean_absolute_difference_in_changes_between_members_as_percent_of_their_mean_size": 9.6}}}]}